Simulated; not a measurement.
{"formula": "Co3PdSb12", "space_group": "R-3", "property": "orbital make-up of the electronic states", "method": {"name": "r²SCAN, with Löwdin's projections of the states", "program": "our DFT code", "known_error": "In our tests on 61 crystals, our DFT code and VASP agreed within 0.05 eV on a centre and 1 point on a share nine times in ten, but another choice of orbitals often changes a share by 10 to 60% of itself, and typically moves a centre by 0.1 eV, or by 0.3 for an early metal's d and 0.7 for a metal's p."}, "notes": ["Our DFT code projects the states on free atoms' orbitals, made orthogonal by Löwdin's method, and our own script averages over energy, so counts and shares are approximate.", "A shell's centre is the mean energy of the middle 80% of its filled states, over all its element's atoms, and its marks are the means around their 10% and 90% points. Its count includes its share of the bonds, so a formally empty shell has one too.", "Energies are from the Fermi level, and states are counted down to −12 eV, or −17 for Sb 5s and Sb 5p. A shell may have gaps between its marks, so its centre is a mean and needn't be a level. Weight in a distant band can pull a mark far out, and the centre too.", "Densities of states are of both spins, and are converged to about 5%, except beside narrow peaks and in dips. Those at the Fermi level are averaged over about 0.1 eV, so beside a steep edge they take in its tail.", "The rest of the states lies in shells that aren't named, such as most elements' outer s, or in no orbital, as between the atoms. Most metals' empty p shells aren't projected on, so their neighbours' counts and shares take in part of that weight.", "These states are calculated without spin–orbit coupling, which would split Sb 5p.", "The remaining notes are on the crystal's structure and ground state.", "r²SCAN puts the magnetic metals Cr, Fe and Co too low in energy beside many of their compounds, so one that has been made can seem unstable, most of all where that element is among its competing phases."], "caution": "The crystal's structure or ground state is in some doubt; see the notes after the results.", "structure": {"cell": {"a": 12.997, "c": 7.905}, "sites": [["Co", "9d", 0.5, 0, 0.5], ["Pd", "3b", 0, 0, 0.5], ["Sb", "18f", 0.0067, 0.1783, 0.3246], ["Sb", "18f", 0.0577, 0.7832, 0.116]], "relaxed_in": "r²SCAN", "starting_structure": "a calculated one, made by putting other elements into a structure from the Materials Project or the Crystallography Open Database and relaxing it with the learned potential PET-OMat"}, "values": {"filled_shells": {"Co 3d": {"electrons_per_atom": 8.0, "centre_eV": -2.21, "lower_mark_eV": -3.7, "upper_mark_eV": -1.4}, "Pd 4d": {"electrons_per_atom": 9.2, "centre_eV": -4.48, "lower_mark_eV": -5.9, "upper_mark_eV": -3.1}, "Sb 5s": {"electrons_per_atom": 1.7, "centre_eV": -9.79, "lower_mark_eV": -12.2, "upper_mark_eV": -5.2}, "Sb 5p": {"electrons_per_atom": 3.3, "centre_eV": -3.62, "lower_mark_eV": -7.8, "upper_mark_eV": -1.4}}, "states_at_the_fermi_level_per_eV_per_atom": 0.27, "mean_states_per_eV_per_atom_in_ranges_from_the_fermi_level": {"−1.5 to 0 eV": 0.38, "−0.3 to 0 eV": 0.2, "0 to 0.3 eV": 0.47, "0 to 1.5 eV": 0.53}, "shares_at_the_fermi_level_percent": {"Sb 5p": 39, "Co 3d": 36, "Sb 5s": 15, "Pd 4d": 6, "the rest": 4}, "states_at_the_fermi_level_per_eV_per_atom_of_its_element": {"Co 3d": 0.53, "Pd 4d": 0.26, "Sb 5s": 0.054, "Sb 5p": 0.14}}, "ground_state": {"method": "r²SCAN", "program": "our DFT code", "energy_above_hull_meV_per_atom": 15, "magnetic_order": "ferromagnetic"}, "notes_on_the_results": {"notes": ["Within 1.5 eV of the Fermi level the density of states, per eV and atom and averaged over about 0.1 eV, is highest (1.23) at the lower end of that range. Within 1.5 eV of the Fermi level it is lowest (0.002) at −0.50 eV.", "The remaining notes are on the crystal's structure and ground state.", "DFT often gives a metal weak moments that the real one lacks, so this one's may not be real."]}, "run_times": {"this_property": ["Our DFT code, r²SCAN single point with density of states (16 atoms, 6×6×6 k-mesh, 10×10×10 k-mesh for the density of states, spin-polarised): 94 s on 16 vCPUs (AMD EPYC)."]}}